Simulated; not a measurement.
{"formula": "V5Mo4Mn", "space_group": "P4/mmm", "property": "electric field gradients and quadrupole couplings", "method": {"name": "r²SCAN", "program": "dft", "known_error": "In our tests on 74 crystals, none a known magnet or with a U, 83 quadrupole couplings lay typically 10% from the measured ones, but small ones can be far off, and in four salts with nearly degenerate d orbitals Fe's Mössbauer splittings were mostly 1.6 to 3 times too large."}, "notes": ["The gradients are for atoms at rest. Vzz is the tensor's principal value of largest size. A coupling is the size of eQVzz/h, for the isotope's tabulated quadrupole moment Q (Stone, IAEA, INDC(NDS)-0833, 2021). A site's number counts its element's sites in the structure's order.", "The gradients are those of the magnetic state, whose order, uneven filling of the orbitals or slight distortion can give a site a gradient or an asymmetry that the structure's symmetry forbids. Where it makes a site's atoms differ, the largest is given. An NQR line leaves out the hyperfine field of that order, which would split it.", "The remaining notes are on the crystal's structure and ground state.", "r²SCAN can give a metal moments that are too large, or that the real one lacks, and can choose the wrong order."], "caution": "Some of these results are doubtful; see the notes after them.", "structure": {"cell": {"a": 3.05, "c": 15.211}, "sites": [["V", "1a", 0, 0, 0], ["V", "2g", 0, 0, 0.2016], ["V", "2g", 0, 0, 0.4015], ["Mo", "2h", 0.5, 0.5, 0.1007], ["Mo", "2h", 0.5, 0.5, 0.3024], ["Mn", "1d", 0.5, 0.5, 0.5]], "relaxed_in": "r²SCAN", "starting_structure": "a calculated one from the Alexandria database"}, "values": {"sites": {"V1": {"Vzz_1e21_V_per_m2": 0.08, "asymmetry": 0.0, "Vzz_axis": "along c", "isotope": "51V", "quadrupole_coupling_size_MHz": 0.097, "highest_NQR_line_MHz": 0.021}, "V2": {"Vzz_1e21_V_per_m2": -0.16, "asymmetry": 0.0, "Vzz_axis": "along c", "isotope": "51V", "quadrupole_coupling_size_MHz": 0.2, "highest_NQR_line_MHz": 0.043}, "V3": {"Vzz_1e21_V_per_m2": 0.4, "asymmetry": 0.0, "Vzz_axis": "along c", "isotope": "51V", "quadrupole_coupling_size_MHz": 0.504, "highest_NQR_line_MHz": 0.108}, "Mo1": {"Vzz_1e21_V_per_m2": null}, "Mo2": {"Vzz_1e21_V_per_m2": 1.92, "asymmetry": 0.0, "isotope": "95Mo", "quadrupole_coupling_size_MHz": 1.02, "highest_NQR_line_MHz": 0.306}, "Mn": {"Vzz_1e21_V_per_m2": -2.64, "asymmetry": 0.0, "isotope": "55Mn", "quadrupole_coupling_size_MHz": 21.1, "highest_NQR_line_MHz": 6.33}}}, "ground_state": {"method": "r²SCAN", "program": "dft", "energy_above_hull_meV_per_atom": 22, "magnetic_order": "ferrimagnetic"}, "notes_on_the_results": {"notes": ["In 10²¹ V/m², Vzz comes out as −0.2 (asymmetry 0.00) at Mo1. That isn't given as a value, since it changes much with the k-points.", "At V1, a coarser mesh of k-points changes the gradient by 17%.", "By Löwdin's projections, V1's d orbitals hold 3.92 electrons, and dxy + dx²−y² − (dxz + dyz)/2 − dz² is 0.00, with z along the axis of Vzz; V2's d orbitals hold 3.92 electrons, and dxy + dx²−y² − (dxz + dyz)/2 − dz² is 0.00, with z along the axis of Vzz; V3's d orbitals hold 3.92 electrons, and dxy + dx²−y² − (dxz + dyz)/2 − dz² is 0.00, with z along the axis of Vzz. These counts move charge from anions to cations, so they compare only between sites with like neighbours, and to about 0.03 electron. A positive imbalance makes Vzz more positive, but uneven p orbitals, which aren't counted, often outweigh it.", "At Mo2 and Mn, a coarser mesh of k-points may change the gradient by up to a quarter, or by 0.04 × 10²¹ V/m² where it is small."]}, "run_times": {"this_property": ["r²SCAN single point with electric field gradients, 2 runs (10 atoms, spin-polarised): 56 s (1,350 k-points) and 90 s (2,888 k-points) on 16 vCPUs (AMD EPYC).", "r²SCAN single point (10 atoms, 676 k-points, spin-polarised): 33 s on 16 vCPUs (AMD EPYC).", "Together these used 48 vCPU-minutes."]}}